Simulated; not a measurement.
{"formula": "EuOF", "space_group": "R-3m", "property": "refractive index and optical absorption", "method": {"name": "r²SCAN by independent particles, moved to HSE06's gap, without excitons, local fields, phonons or spin–orbit coupling", "program": "dft", "known_error": "We have no test on magnets, and in our tests on 54 other crystals with direct gaps over 1.2 eV, it missed the refractive index measured below the gap by 3% on average."}, "notes": ["Spin–orbit coupling, which is left out, splits a partly filled f shell, and may change the gap and this spectrum markedly.", "The onsets share the error of HSE06's gap. We have no test on trivalent europium, whose empty 4f level may set the gap, and in our tests on three chalcogenides of divalent europium, whose gaps start from 4f levels, HSE06 was 1 to 1.5 eV narrower than the measured gap.", "The remaining notes are on the crystal's structure and ground state.", "r²SCAN puts Eu's filled 4f levels too high, which narrows the gap of a compound of divalent Eu or closes it, and its volume can be 5% too small. It also binds trivalent Eu too weakly, by about 0.6 eV for each Eu atom beyond its usual error, in our test against measurement.", "Beside the open 4f shell of trivalent Ce, Eu or Yb, the gap in r²SCAN usually opens at the 4f levels, and was 4 to 8 times too narrow in our tests on five oxides.", "r²SCAN can choose the wrong magnetic order, or give one to a crystal that really has none."], "caution": "Some of these results are doubtful; see the notes after them.", "structure": {"cell": {"a": 3.892, "c": 19.261}, "sites": [["Eu", "6c", 0, 0, 0.2421], ["O", "6c", 0, 0, 0.1224], ["F", "6c", 0, 0, 0.3705]], "relaxed_in": "r²SCAN", "starting_structure": "a calculated one from the Materials Project"}, "values": {"refractive_index_at_long_wavelengths": 1.84, "electronic_permittivity": 3.39, "refractive_index_at_589_nm": 1.88, "refractive_index_at_589_nm_by_polarisation": {"across c": 1.88, "along c": 1.9}, "birefringence_at_long_wavelengths": 0.014, "birefringence_at_589_nm": 0.02, "abbe_number": 22, "onset_of_direct_absorption_at_1_per_μm_eV": 3.52, "onset_above_band_gap_eV": 0.21, "onset_of_direct_absorption_at_10_per_μm_eV": 3.76, "direct_absorption_at_589_nm_per_μm": 0, "efficiency_of_an_ideal_solar_cell_0.5_μm_thick_by_direct_absorption_percent": 1.1}, "ground_state": {"method": "r²SCAN", "program": "dft", "energy_above_hull_meV_per_atom": 0, "magnetic_order": "antiferromagnetic", "kind_of_order_is_decided_in_this_method": false}, "notes_on_the_results": {"notes": ["Every transition is moved up by 3.10 eV, which makes the least direct gap 3.52 eV, as in HSE06. The band gap in HSE06 is 3.31 eV, and without phonons nothing is absorbed between the two.", "The transition across r²SCAN's least direct gap is forbidden or nearly so: its Kane energy 2|p|²/m is under 0.01 eV. No transition at that point up to 3.0 eV higher has a mean Kane energy of 1 eV.", "The polarisations' onsets lie close together: their spread, from where one reaches 1 per μm to where all do, is 0.06 eV.", "Up to 11 eV, the mean ε₂, smoothed, has 8 peaks, of which the lowest in energy and the most prominent are 2.4 at 3.9 eV, 1.3 at 4.9 eV, 1.2 at 6.1 eV and 2.9 at 9.6 eV.", "The shift exceeds the gap that it corrects, so the strength of the absorption near the edge is uncertain. Where that absorption is strong, the index is uncertain too, even at long wavelengths. In a magnet one shift for all transitions is crude, and those within an ion's own shell, which colour many such crystals, are missing. r²SCAN misplaces the f levels of Eu, so the transitions from or to them are unreliable.", "The remaining notes are on the crystal's structure and ground state.", "Its Eu has a moment of about 6 μB, which marks it as trivalent, or nearly so. The real trivalent ion has no moment in its ground state, since its orbital moment, which is left out here, cancels its spin. r²SCAN also puts its one empty majority-spin 4f level at or just above the Fermi level, which closes any real gap or makes it far too narrow.", "The magnetic order is undecided, since the lowest states are too close to rank with confidence.", "The gap depends on the order: in r²SCAN and on the same k-points, another state, with a net moment of 6.0 μB per formula unit, has a gap that is 0.15 eV narrower."]}, "run_times": {"this_property": ["HSE06 single point with band energies (12 atoms, 49 k-points, bands at 5 k-points, spin-polarised): 24 s on 16 vCPUs (AMD EPYC).", "r²SCAN single point with independent-particle optics, 2 runs (12 atoms, 256 k-points, spin-polarised): 40 s (1 k-point for the optics, 63 empty bands) and 11 min (85 empty bands) on 4 vCPUs (AMD EPYC).", "Together these used 54 vCPU-minutes."]}}